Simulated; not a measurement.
{"material": "P6₃/mmc Nb₂GaC(0001) on Pmmn TaNi₃(001)", "family": "joints between two conductors", "design": {"substrate": "TaNi3", "film": "Nb2GaC", "fit": 1}, "method": "One abrupt interface between two stoichiometric slabs in vacuum, at 0 K, with the film strained to the substrate. Indices are on the axes of each space group's standard setting. Each crystal was relaxed beforehand in r²SCAN+rVV10 in VASP. The learned potential PET-MAD ranked its faces and endings, and with D3 chose the arrangement, and but for magnetic metals and some other magnets set the film's thinning and inner displacements and each slab's far face, which DFT holds as they are. r²SCAN+rVV10 in our DFT code (PAW, 480 eV, dipole correction) relaxed up to 6 Å on each side of the interface, and the same atoms of each slab alone, for up to three pairs of endings. The values are those of the pair with the highest work of separation less the cost of its two cuts, which is the potential's less what the bare slabs gain in DFT.", "check_against_measurements": {"summary": "The works were compared with published values for 30 pairs. The 6 pairs of solid elements, whose values rest on estimated surface energies, were 0.27 J/m² off (root mean square), but the 24 of a metal on a carbide, nitride or boride, mostly measured as liquid drops and then raised by 28% (the median by which the solid metals' calculated surface energies exceed their liquids' measured surface tensions), were 1.3 J/m² too high on average, and their differences hardly beat predicting none (1.15 against 1.26 J/m²). The work functions of 41 faces, nearly all of elements, were 0.31 eV off, and 0.11 eV too low on average. Works between other compounds, and the distance, are unchecked. About a fifth of the library was added after this comparison: most of its magnets, ordered alloys and semimetals, every crystal of over 24 atoms, and those with Pr, Nd or a noble gas.", "properties": {"work of separation": {"bar": "missed, with an error in a change of 1.18 J/m², against a bar of 0.45 and 1.44 for predicting no change", "least_change_taken_as_resolved": "1.45 J/m²"}, "contact potential": {"bar": "missed, with an error in a change of 0.41 eV, against a bar of 0.30 and 0.82 for predicting no change", "least_change_taken_as_resolved": "0.45 eV"}}}, "warnings": ["Nothing tests how far the two crystals would react in time, or whether this interface could be grown. Other faces, endings or oxygen contents can give very different values."], "substrate": {"formula": "TaNi3", "space_group": "Pmmn", "lattice_lengths_A": [4.198, 5.043, 4.493], "face": "(001)", "cells_in_the_ending": 1, "outer_planes_before_relaxing": "Ni₂, TaNi at 0.8 Å, TaNi at 2.3 Å", "on_the_relaxed_bare_face": "each element's outermost atom lies at a depth of 0.0 Å for Ni and 0.8 Å for Ta", "bare_work_function_eV": 4.94}, "film": {"formula": "Nb2GaC", "space_group": "P6_3/mmc", "lattice_lengths_A": [3.126, 3.126, 13.54], "face": "(0001)", "cells_in_the_ending": 1, "outer_planes_before_relaxing": "Nb, C at 1.2 Å, Nb at 2.5 Å", "on_the_relaxed_bare_face": "each element's outermost atom lies at a depth of 0.0 Å for Nb, 1.2 Å for C and 4.6 Å for Ga", "note": "The lattice lengths are the unstrained crystal's, and the bare levels the strained film's.", "bare_work_function_eV": 4.76}, "fit": "10 cells of Nb₂GaC(0001) on 4 of TaNi₃(001), with [5-4-10] along [100], in 84.7 Å² and 176 atoms; the film is strained by +3.4% and −3.2% in the plane and +0.0% along its normal", "values": {"work_of_separation_J_per_m2": 5.08, "shortest_distance_across_A": 2.37, "contact_potential_eV": -0.18}, "standard_errors": {}, "definitions": {"work_of_separation_J_per_m2": "The energy to part the interface into two relaxed slabs, with the film still strained.", "shortest_distance_across_A": "The shortest distance between an atom of the substrate and one of the film.", "contact_potential_eV": "The film's work function less the substrate's, on the bare faces that join."}, "search": ["the learned potential PET-MAD, with D3's dispersion, relaxed 32 placings of 2 pairs of endings, and has a work of separation of 5.41 J/m² for this one", "TaNi₃ ends, before relaxing and in one cell of its face, in Ni₂, TaNi at 0.8 Å, TaNi at 2.3 Å", "Nb₂GaC ends, before relaxing and in one cell of its face, in Nb, C at 1.2 Å, Nb at 2.5 Å"], "other_endings": ["in the same DFT with Nb₂GaC ending in Ga, Nb at 2.2 Å, which ranks 0.99 J/m² behind: contact potential −0.49 eV and work of separation 4.11 J/m², with a bare work function of 4.44 eV for Nb₂GaC and Ga–Ni nearest across (its joined cell's furthest atom, of Ga, moved 0.61 Å)"], "bonding": "shortest distance across 2.37 Å (Nb–Ni, the film's atom first); contacts within 1.17 times their covalent radii and 0.7 Å of both atoms' shortest: Nb–Ni 29.5 per nm² at 2.37–3.09 Å, Nb–Ta 3.5 per nm² at 2.95–3.09 Å", "structure": {"cell_A": [[-8.397, 0.0, 0.0], [-4.198, -10.086, 0.0], [0.0, 0.0, 38.4]], "symbols": "Ni Ni Ni Ta Ta Ni Ni Ni Ni Ni Ni Ta Ta Ni Ni Ni Ni Ni Ni Ta Ta Ni Ni Ni Ni Ni Ni Ta Ta Ni Ni Ni Ni Ni Ni Ta Ta Ni Ni Ni Ni Ni Ni Ta Ta Ni Ni Ni Ni Ni Ni Ta Ta Ni Ni Ni Ni Ni Ni Ta Ta Ni Ni Ni Ni Ni Ni Ta Ta Ni Ni Ni Ni Ni Ni Ta Ta Ni Ni Ni Ni Ni Ni Ta Ta Ni Ni Ni Ni Ni Ni Ta Ta Ni Ni Ni Ga Nb C Nb Ga Nb C Nb Ga Nb C Nb Ga Nb C Nb Ga Nb C Nb Ga Nb C Nb Ga Nb C Nb Ga Nb C Nb Ga Nb C Nb Ga Nb C Nb Ga Nb C Nb Ga Nb C Nb Ga Nb C Nb Ga Nb C Nb Ga Nb C Nb Ga Nb C Nb Ga Nb C Nb Ga Nb C Nb Ga Nb C Nb Ga Nb C Nb", "substrate_atoms": 96, "positions_from_the_learned_potential_A": [[-6.3, -3.76, 6.56], [-6.3, -1.28, 6.56], [-8.4, -2.52, 7.21], [-8.39, -5.04, 7.37], [-6.3, -2.52, 8.69], [-6.3, -5.04, 8.88], [-8.4, -3.79, 9.56], [-8.4, -1.25, 9.56], [-6.3, -3.78, 10.99], [-6.3, -1.27, 10.99], [-8.4, -2.52, 11.7], [-8.4, -5.04, 11.84], [-6.3, -2.52, 13.19], [-6.3, -5.04, 13.33], [-8.39, -3.79, 14.03], [-8.39, -1.26, 14.04], [-6.3, -3.77, 15.49], [-6.29, -1.27, 15.49], [-8.36, -2.54, 16.14], [-8.38, -5.06, 16.29], [-6.29, -2.52, 17.75], [-6.33, -4.99, 18.16], [-8.59, -3.85, 18.46], [-8.46, -1.41, 18.46], [-2.1, -3.76, 6.56], [-2.1, -1.28, 6.56], [-4.2, -2.52, 7.21], [-4.2, -5.04, 7.37], [-2.1, -2.52, 8.69], [-10.49, -5.04, 8.88], [-4.2, -3.79, 9.56], [-4.2, -1.25, 9.56], [-2.1, -3.78, 10.99], [-2.1, -1.27, 10.99], [-4.2, -2.52, 11.7], [-4.2, -5.04, 11.84], [-2.1, -2.52, 13.19], [-2.1, -5.04, 13.33], [-4.21, -3.79, 14.04], [-4.2, -1.25, 14.03], [-2.11, -3.8, 15.43], [-2.09, -1.23, 15.43], [-4.22, -2.5, 16.14], [-4.25, -5.02, 16.3], [-2.08, -2.52, 17.52], [-2.16, -5.06, 17.77], [-4.11, -3.64, 18.44], [-3.99, -1.21, 18.45], [-6.3, -8.81, 6.56], [-6.3, -6.32, 6.56], [-8.4, -7.57, 7.21], [-4.2, -0.0, 7.37], [-6.3, -7.56, 8.69], [-6.3, -10.09, 8.88], [-8.4, -8.84, 9.56], [-8.4, -6.29, 9.56], [-6.3, -8.82, 10.99], [-6.3, -6.31, 10.99], [-8.4, -7.56, 11.7], [-4.2, 0.0, 11.84], [-6.3, -7.56, 13.19], [-2.1, 0.0, 13.33], [-8.39, -8.82, 14.05], [-8.4, -6.31, 14.05], [-6.29, -8.81, 15.49], [-6.3, -6.33, 15.48], [-8.4, -7.56, 16.2], [-8.42, -10.07, 16.3], [-6.26, -7.53, 17.74], [-6.24, -10.07, 17.78], [-8.29, -8.78, 18.45], [-8.52, -6.33, 18.44], [-10.5, -8.81, 6.56], [-10.5, -6.32, 6.56], [-4.2, -7.57, 7.21], [-8.39, -0.0, 7.37], [-10.5, -7.56, 8.69], [-10.49, -10.09, 8.88], [-4.2, -8.84, 9.56], [-4.2, -6.29, 9.56], [-10.5, -8.82, 10.99], [-10.5, -6.31, 10.99], [-4.2, -7.56, 11.7], [0.0, 0.0, 11.84], [-10.5, -7.56, 13.19], [-6.3, 0.0, 13.33], [-4.2, -8.83, 14.06], [-4.2, -6.3, 14.05], [-10.49, -8.8, 15.49], [-10.51, -6.32, 15.49], [-4.2, -7.57, 16.2], [-8.34, -0.02, 16.31], [-10.56, -7.59, 17.74], [-6.26, -0.04, 18.22], [-4.21, -8.9, 18.53], [-4.21, -6.21, 18.53], [-8.69, -2.15, 31.84], [-7.56, -3.5, 29.73], [-6.85, -1.83, 28.51], [-8.66, -2.17, 27.28], [-7.5, -3.54, 25.12], [-8.68, -2.18, 22.95], [-6.85, -1.82, 21.8], [-7.51, -3.46, 20.56], [-2.81, -4.16, 31.84], [-10.08, -5.52, 29.73], [-9.37, -3.85, 28.51], [-2.78, -4.19, 27.28], [-10.02, -5.56, 25.12], [-2.76, -4.17, 22.94], [-9.37, -3.85, 21.67], [-10.11, -5.53, 20.41], [-5.75, -3.15, 31.84], [-4.62, -4.51, 29.73], [-3.91, -2.84, 28.51], [-5.72, -3.18, 27.28], [-4.56, -4.55, 25.12], [-5.71, -3.18, 22.99], [-3.9, -2.84, 21.72], [-4.67, -4.55, 20.57], [-10.79, -7.19, 31.84], [-9.66, -8.54, 29.73], [-8.95, -6.87, 28.51], [-10.75, -7.22, 27.28], [-9.6, -8.58, 25.12], [-10.73, -7.19, 22.98], [-8.96, -6.86, 21.69], [-9.68, -8.55, 20.52], [-5.33, -6.18, 31.84], [-4.2, -7.53, 29.73], [-3.49, -5.86, 28.51], [-5.3, -6.21, 27.28], [-4.14, -7.58, 25.12], [-5.3, -6.21, 22.99], [-3.47, -5.85, 21.77], [-4.2, -7.54, 20.63], [-8.27, -5.17, 31.84], [-7.14, -6.53, 29.73], [-6.43, -4.85, 28.51], [-8.24, -5.2, 27.28], [-7.08, -6.57, 25.12], [-8.25, -5.2, 22.93], [-6.44, -4.86, 21.78], [-7.11, -6.51, 20.51], [-4.91, -9.21, 31.84], [-7.98, -0.47, 29.73], [-11.47, -8.89, 28.51], [-4.88, -9.23, 27.28], [-7.92, -0.52, 25.12], [-4.9, -9.25, 22.97], [-11.44, -8.87, 21.81], [-7.93, -0.43, 20.58], [-7.85, -8.2, 31.84], [-6.72, -9.55, 29.73], [-6.01, -7.88, 28.51], [-7.82, -8.22, 27.28], [-6.66, -9.59, 25.12], [-7.82, -8.23, 22.93], [-6.03, -7.89, 21.74], [-6.69, -9.54, 20.41], [-3.23, -1.14, 31.84], [-2.1, -2.49, 29.73], [-1.39, -0.82, 28.51], [-3.2, -1.16, 27.28], [-2.04, -2.53, 25.12], [-3.18, -1.16, 22.92], [-1.4, -0.82, 21.68], [-2.1, -2.49, 20.44], [-6.17, -0.13, 31.84], [-5.04, -1.48, 29.73], [-8.53, -9.9, 28.51], [-6.14, -0.16, 27.28], [-4.98, -1.52, 25.12], [-6.13, -0.15, 23.0], [-8.52, -9.89, 21.71], [-5.07, -1.5, 20.55]], "relaxed_positions_A": [[-6.3, -3.76, 6.56], [-6.3, -1.28, 6.56], [-8.4, -2.52, 7.21], [-8.39, -5.04, 7.37], [-6.3, -2.52, 8.69], [-6.3, -5.04, 8.88], [-8.4, -3.79, 9.56], [-8.4, -1.25, 9.56], [-6.3, -3.78, 10.99], [-6.3, -1.27, 10.99], [-8.4, -2.52, 11.7], [-8.4, -5.04, 11.84], [-6.3, -2.52, 13.19], [-6.3, -5.04, 13.33], [-8.39, -3.79, 14.03], [-8.39, -1.26, 14.04], [-6.32, -3.77, 15.5], [-6.3, -1.27, 15.48], [-8.38, -2.54, 16.13], [-8.4, -5.06, 16.32], [-6.3, -2.5, 17.74], [-6.38, -4.97, 18.17], [-8.61, -3.85, 18.48], [-8.48, -1.41, 18.47], [-2.1, -3.76, 6.56], [-2.1, -1.28, 6.56], [-4.2, -2.52, 7.21], [-4.2, -5.04, 7.37], [-2.1, -2.52, 8.69], [-10.49, -5.04, 8.88], [-4.2, -3.79, 9.56], [-4.2, -1.25, 9.56], [-2.1, -3.78, 10.99], [-2.1, -1.27, 10.99], [-4.2, -2.52, 11.7], [-4.2, -5.04, 11.84], [-2.1, -2.52, 13.19], [-2.1, -5.04, 13.33], [-4.21, -3.78, 14.04], [-4.21, -1.25, 14.03], [-2.12, -3.81, 15.43], [-2.09, -1.23, 15.43], [-4.23, -2.5, 16.12], [-4.26, -5.02, 16.3], [-2.11, -2.52, 17.52], [-2.19, -5.06, 17.82], [-4.14, -3.63, 18.43], [-4.01, -1.21, 18.45], [-6.3, -8.81, 6.56], [-6.3, -6.32, 6.56], [-8.4, -7.57, 7.21], [-4.2, -0.0, 7.37], [-6.3, -7.56, 8.69], [-6.3, -10.09, 8.88], [-8.4, -8.84, 9.56], [-8.4, -6.29, 9.56], [-6.3, -8.82, 10.99], [-6.3, -6.31, 10.99], [-8.4, -7.56, 11.7], [-4.2, 0.0, 11.84], [-6.3, -7.56, 13.19], [-2.1, 0.0, 13.33], [-8.4, -8.82, 14.05], [-8.4, -6.31, 14.05], [-6.29, -8.81, 15.49], [-6.31, -6.31, 15.48], [-8.42, -7.56, 16.2], [-8.43, -10.07, 16.32], [-6.28, -7.53, 17.71], [-6.25, -10.08, 17.79], [-8.3, -8.8, 18.47], [-8.52, -6.32, 18.46], [-10.5, -8.81, 6.56], [-10.5, -6.32, 6.56], [-4.2, -7.57, 7.21], [-8.39, -0.0, 7.37], [-10.5, -7.56, 8.69], [-10.49, -10.09, 8.88], [-4.2, -8.84, 9.56], [-4.2, -6.29, 9.56], [-10.5, -8.82, 10.99], [-10.5, -6.31, 10.99], [-4.2, -7.56, 11.7], [0.0, 0.0, 11.84], [-10.5, -7.56, 13.19], [-6.3, 0.0, 13.33], [-4.2, -8.83, 14.05], [-4.2, -6.3, 14.05], [-10.51, -8.82, 15.49], [-10.53, -6.32, 15.5], [-4.22, -7.56, 16.19], [-8.36, -0.02, 16.32], [-10.57, -7.6, 17.76], [-6.29, -0.03, 18.29], [-4.25, -8.91, 18.54], [-4.27, -6.21, 18.53], [-8.63, -2.15, 31.87], [-7.5, -3.51, 29.76], [-6.79, -1.83, 28.54], [-8.6, -2.18, 27.31], [-7.45, -3.55, 25.15], [-8.62, -2.18, 22.98], [-6.81, -1.83, 21.81], [-7.47, -3.48, 20.56], [-2.76, -4.17, 31.87], [-10.02, -5.52, 29.76], [-9.31, -3.85, 28.54], [-2.72, -4.2, 27.31], [-9.96, -5.56, 25.15], [-2.71, -4.18, 22.97], [-9.32, -3.86, 21.7], [-10.07, -5.54, 20.44], [-5.69, -3.16, 31.87], [-4.56, -4.51, 29.76], [-3.86, -2.84, 28.54], [-5.66, -3.19, 27.31], [-4.51, -4.56, 25.15], [-5.66, -3.19, 23.01], [-3.86, -2.84, 21.75], [-4.59, -4.55, 20.58], [-10.73, -7.19, 31.87], [-9.6, -8.55, 29.76], [-8.89, -6.88, 28.54], [-10.7, -7.22, 27.31], [-9.54, -8.59, 25.15], [-10.69, -7.2, 23.01], [-8.91, -6.86, 21.72], [-9.63, -8.56, 20.55], [-5.27, -6.19, 31.87], [-4.14, -7.54, 29.76], [-3.44, -5.87, 28.54], [-5.24, -6.21, 27.31], [-4.09, -7.58, 25.15], [-5.26, -6.22, 23.02], [-3.42, -5.86, 21.79], [-4.13, -7.54, 20.63], [-8.21, -5.18, 31.87], [-7.08, -6.53, 29.76], [-6.37, -4.86, 28.54], [-8.18, -5.2, 27.31], [-7.03, -6.57, 25.15], [-8.19, -5.21, 22.95], [-6.39, -4.86, 21.78], [-7.06, -6.52, 20.52], [-4.85, -9.21, 31.87], [-7.92, -0.48, 29.76], [-11.41, -8.89, 28.54], [-4.82, -9.24, 27.31], [-7.87, -0.52, 25.15], [-4.86, -9.25, 22.99], [-11.4, -8.88, 21.82], [-7.9, -0.44, 20.57], [-7.79, -8.2, 31.87], [-6.66, -9.56, 29.76], [-5.95, -7.89, 28.54], [-7.76, -8.23, 27.31], [-6.61, -9.6, 25.15], [-7.77, -8.24, 22.96], [-5.97, -7.9, 21.74], [-6.62, -9.55, 20.41], [-3.18, -1.14, 31.87], [-2.05, -2.5, 29.76], [-1.34, -0.83, 28.54], [-3.14, -1.17, 27.31], [-1.99, -2.54, 25.15], [-3.14, -1.16, 22.96], [-1.35, -0.83, 21.71], [-2.05, -2.51, 20.47], [-6.11, -0.13, 31.87], [-4.98, -1.49, 29.76], [-8.47, -9.9, 28.54], [-6.08, -0.16, 27.31], [-4.93, -1.53, 25.15], [-6.08, -0.16, 23.02], [-8.47, -9.9, 21.72], [-5.03, -1.49, 20.57]], "largest_force_eV_per_A": 0.033}, "run_times": ["structure search with the learned potential PET-MAD and D3 (176 atoms): 169 s on 16 vCPUs (Intel Xeon).", "r²SCAN+rVV10 relaxation of a slab in our DFT code, 5 runs (80 to 176 atoms): 33 to 799 s each on 16 vCPUs (Intel Xeon).", "r²SCAN+rVV10 single point of a slab in our DFT code, 2 runs (176 atoms): 226 to 264 s each on 60 vCPUs (AMD EPYC).", "r²SCAN+rVV10 single point of a slab in our DFT code, 3 runs (80 to 96 atoms): 47 to 264 s each on 16 vCPUs (Intel Xeon)."]}